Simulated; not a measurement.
{"formula": "MgCd2Se2S", "space_group": "Cmc2_1", "property": "point defect", "of": {"defect": "Cr on Mg's site"}, "method": {"name": "HSE06 supercell at one k-point, with the atoms held where r²SCAN+rVV10 left them after a search in PBEsol, and corrected for its size", "program": "VASP 6.6.1, with our DFT code for the band gap and the permittivities, and pydefect 0.10.1 for the correction", "known_error": "Twelve levels of V to Ni in five semiconductors, none an oxide or halide, lay 0.2 eV too near the valence band on average and up to 0.75."}, "notes": ["Charges from +4 to −2 were calculated, in a supercell of 48 atoms whose images lie 10.0 Å apart. There, at one mean-value k-point, away from Γ, VASP relaxed 35 defect structures with PBEsol, and then, with r²SCAN+rVV10, the best at each charge that the defect held. A relaxation stops, often at its first step in the second functional, once it is predicted to gain under 4 meV more in the first or 8 meV in the second, and that gain is counted. One that runs out of steps may have up to 50 meV left. The size correction (after Kumagai and Oba) uses a static permittivity of 8.1 to 8.7 by axis.", "Where Cr has a partly filled d or f shell, its levels are less sure, since its structures and spins come from semilocal functionals, and a hybrid too can misplace such a shell.", "Only the nearest neighbours are listed, so longer bonds may be left out.", "The remaining notes are on the crystal's structure and ground state.", "The gap in r²SCAN+rVV10 is typically 20 to 30% too narrow, by our tests."], "caution": "Some of these results are doubtful; see the notes after them.", "structure": {"cell": {"a": 12.679, "b": 7.286, "c": 6.844}, "sites": [["Mg", "4a", 0, 0.153, 0], ["Cd", "8b", 0.1608, 0.3266, 0.4818], ["Se", "8b", 0.1607, 0.327, 0.869], ["S", "4a", 0, 0.1538, 0.3571]], "relaxed_in": "r²SCAN+rVV10", "starting_structure": "a calculated one from the Alexandria database"}, "values": {"host_band_gap_eV": 2.46, "stable_charges": [1, 0], "transition_levels": [{"charges": "+1/0", "above_valence_band_eV": 0.86, "below_conduction_band_eV": 1.61}]}, "ground_state": {"method": "r²SCAN+rVV10", "program": "our DFT code", "energy_above_hull_meV_per_atom": 42, "magnetic_order": "none"}, "notes_on_the_results": {"notes": ["VASP then ran HSE06 on six of the defect's structures and on the perfect cell, with the atoms held. Those are the states that were stable in r²SCAN or might become so, with any other spin that lay lowest in PBEsol but that neither of the two could hold, and the hybrid hasn't tested any other charge. The valence-band top is the perfect cell's highest level, moved by r²SCAN's step from its k-point to the true top, and the gap of 2.5 eV is HSE06's by our DFT code.", "As the Fermi level rises through the gap, the defect's charge goes from +1 to 0. (+1/0) lies 0.86 eV above the valence-band top and 1.61 eV below the conduction-band bottom. No negative state was found to be stable in the gap (though the crossing (0/−1) lies only 0.15 eV inside the conduction band).", "Counting from the valence-band top, the study from r²SCAN+rVV10's energies, in the same gap, has (+2/+1) at 0.29 eV; (+1/0) at 1.20 eV; (0/−1) at 2.42 eV.", "At a charge of +1, with three unpaired electrons and 91% of the atoms' spin on one Cr, it has 2 S at 2.31 to 2.34 Å and 2 Se at 2.44 Å, where Mg had 2 S at 2.44 Å and 2 Se at 2.56 Å. At a charge of 0, with four unpaired electrons and 96% of the atoms' spin on one Cr, it has 2 S at 2.36 to 2.40 Å and 2 Se at 2.55 Å, where Mg had 2 S at 2.44 Å and 2 Se at 2.56 Å.", "In HSE06 some of the charge is in a band at a charge of +4 and −2, so those are left out.", "HSE06 often makes so wide a gap too narrow, by a few tenths of an eV or, in the widest, by over 2 eV, so levels may lie further from one edge or both than is given, and one just inside the true gap may be missed."]}, "run_times": {"this_property": ["Our DFT code, r²SCAN single point, 2 runs (12 atoms): 14 s (36 k-points) and 30 s (120 k-points) on 4 vCPUs (AMD EPYC).", "Our DFT code, r²SCAN single point with band energies, 2 runs (12 atoms, 36 k-points): 13 s (bands at 4 k-points) and 38 s (bands at 55 k-points) on 4 vCPUs (AMD EPYC).", "Our DFT code, HSE06 single point with band energies (12 atoms, 36 k-points, bands at 1 k-point): 86 s on 16 vCPUs (AMD EPYC).", "Our DFT code, r²SCAN single point with band energies (12 atoms, 64 k-points, bands at 4 k-points): 12 s on 4 vCPUs (AMD EPYC 9R45).", "Our DFT code, r²SCAN DFPT Γ-point phonons, permittivity and Born charges with their ground state (12 atoms, 60 k-points, 5×5×5 k-mesh for the density and further k-points of its own for the field's response): 7.2 min on 4 vCPUs (Intel Xeon 6975P-C).", "pydefect, finite-size charge corrections, 42 runs: 2 to 3 s each on 4 vCPUs, summing to 99 s.", "Its runs, timed or not, include those on the perfect crystal, and the semilocal search for the defect's structures."]}}